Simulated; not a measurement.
{"formula": "Cu5Mn2O2(PO4)4", "space_group": "C2", "property": "magnetic ground state among collinear orders", "method": {"name": "r²SCAN+U (U = 3 eV on Cu and 1.7 eV on Mn)", "program": "dft", "known_error": "On oxides and halides with a U in our tests, it told rightly whether a magnet has a net moment or is an antiferromagnet in 158 of 184, missed measured ordered moments by 0.3 μB on average, and gave an order to 10 of 11 that really have none. Its competing phases and elements may have used one too. Put on one zero, their energies agreed within 0.13 meV per atom in nine of ten, but about one magnetic run in fifty ended in another state."}, "notes": ["The moments are spins alone, and a site's is that within a sphere whose radius is about 0.4 of its atom's shortest bond.", "A label such as Cu1 counts that element's sites, in the structure's order.", "In our tests on ten oxides and oxychlorides of divalent Cu, the gap in r²SCAN with a U missed measured ones by 0.4 eV on average, and was from 1.0 too narrow to 0.4 too wide.", "Where Cu is beyond divalent, the gap and the moments can be false: r²SCAN with a U gave both to LaCuO₃, whose films are paramagnetic metals (Wang et al., arXiv:2504.07369, 2025)."], "caution": "Some of these results are doubtful; see the notes after them.", "structure": {"cell": {"a": 12.81, "b": 6.713, "c": 8.181, "beta": 111.75}, "sites": [["Cu", "2a", 0, 0, 0], ["Cu", "4c", 0.1227, 0.6798, 0.7601], ["Cu", "4c", 0.1253, 0.1632, 0.7619], ["Mn", "4c", 0.104, 0.425, 0.4591], ["P", "4c", 0.1284, 0.9293, 0.4163], ["P", "4c", 0.1599, 0.4202, 0.0886], ["O", "4c", 0.0277, 0.9392, 0.2374], ["O", "4c", 0.0601, 0.4227, 0.6599], ["O", "4c", 0.1141, 0.7423, 0.5149], ["O", "4c", 0.1166, 0.2223, 0.9876], ["O", "4c", 0.117, 0.609, 0.9828], ["O", "4c", 0.1199, 0.1118, 0.5248], ["O", "4c", 0.1289, 0.4169, 0.2497], ["O", "4c", 0.2092, 0.9179, 0.8555], ["O", "4c", 0.2374, 0.9287, 0.3812]], "relaxed_in": "r²SCAN+U (U = 3 eV on Cu and 1.7 eV on Mn)", "starting_structure": "a guess, made by putting other elements into another crystal's structure, and relaxing or resizing it with learned potentials"}, "values": {"magnetic_order": "antiferromagnetic", "kind_of_order_is_decided_in_this_method": true, "net_moment_μB_per_formula_unit": 0.0, "site_moments_μB": {"Cu1": [0.75, -0.75], "Cu3": [0.72, -0.72], "Cu2": [0.72, -0.72], "Mn": [3.29, -3.29], "O1": [0.04, -0.04], "O2": [0.2, -0.2], "O4": [0.07, -0.07], "O5": [0.05, -0.05]}, "list_of_orders": [{"order": "the ground state's order (spins opposed in all of the Cu–Mn pairs at 2.94 Å, all of the Cu–Cu pairs at 3.18 Å and half at 4.81 Å)", "energy_meV_per_magnetic_atom": -18.4}, {"order": "spins opposed in all of the Cu–Mn pairs at 2.94 Å, all of the Cu–Cu pairs at 3.18 Å and none at 4.81 Å", "energy_meV_per_magnetic_atom": -17.2}, {"order": "Cu opposed to Mn (spins opposed in all of the Cu–Mn pairs at 2.94 Å, none of the Cu–Cu pairs at 3.18 Å and none at 4.81 Å)", "energy_meV_per_magnetic_atom": -16.7}, {"order": "parallel spins", "energy_meV_per_magnetic_atom": 0}]}, "ground_state": {"method": "r²SCAN+U", "program": "dft", "energy_above_hull_meV_per_atom": 2}, "notes_on_the_results": {"notes": ["By their coarse meshes of k-points, the list's energies can be several meV off.", "The crystal's relaxation began in space group C2/m with 29 atoms in the primitive cell, and didn't keep that symmetry.", "Spins are opposed in all of the Cu2–Mn pairs at 2.93 Å and in all of the Cu3–Mn pairs at 2.97 Å.", "This is the lowest state found from 21 collinear starts. The list's distances and energies, per Cu or Mn atom, are from rougher runs with fewer k-points, on the structure to which parallel spins first relaxed. With the two compared states relaxed and with the full k-points, this state lies 20 meV per Cu or Mn atom below parallel spins. In rougher runs, whose k-points may differ, another magnetic order has nearly the lowest one's energy, and a gap in r²SCAN+U that is about 0.4 eV narrower. The list leaves out further states, from −16.2 up.", "Parallel spins gain 12.0 meV per Cu or Mn atom by a distortion that changes the crystal's symmetry, to which an opposed order led, and the comparison allows for that.", "The electrons with a U may settle in several states, and this is the lowest that a search found in this cell."]}}